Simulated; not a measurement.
{"formula": "Bi2Te", "space_group": "P-3m1", "property": "phonon spectrum", "method": {"name": "harmonic phonons by finite displacements in r²SCAN+rVV10", "program": "The DFT code for the forces and phonopy 4.13 for the interpolation, with our own scripts for the force constants and sums", "known_error": "In our tests on crystals that r²SCAN makes metals without moments, the entropy at 298 K was typically 2% from the measured one and at worst 13% too low (13 crystals), the highest optical frequency at Γ, without any longitudinal shift, typically 4% and at worst 14% (14), and the zone's boundary wasn't tested."}, "notes": ["The force constants are from frozen waves at 8 distinct wavevectors, on a superlattice that is at least 17 Å across. The softest waves were calculated again with more k-points.", "The electrons are smeared by 0.15 eV, which weakens any anomaly that comes from the Fermi surface.", "The sums over the modes are given whether or not the crystal survives to each temperature, and leave out anharmonicity, thermal expansion and the electrons' part.", "The k-points can move a metal's low modes far: in our tests a denser mesh raised one by half in one metal, and made a large imaginary one real in another.", "An instability that the Fermi surface causes between the calculated wavevectors could be missed, as could a weak one to a uniform strain.", "The Debye temperature is that of a Debye spectrum with the same mean frequency, and can lie far from the usual one, which rests on the sound waves.", "The dispersion's lines are in the reciprocal axes of the conventional cell, and run from Γ up to the wave that doubles the primitive cell. A point with * is interpolated, which is least sure for the lowest branches, and can make a real mode imaginary.", "The vibrations are calculated without spin–orbit coupling, which can shift them with such heavy atoms."], "caution": "Some of these results are doubtful; see the notes after them.", "values": {"has_imaginary_modes": false, "highest_frequency_cm-1": 137, "optical_frequencies_at_gamma_cm-1": [21, 21, 27, 27, 30, 39, 40, 40, 60, 76, 76, 96, 96, 101, 101, 106, 106, 110, 112, 112, 124, 124, 128, 137], "frequencies_at_zone_boundary_cm-1": {"A": [12, 12, 16, 16, 17, 19, 29, 29, 39, 39, 43, 59, 78, 78, 98, 98, 100, 100, 105, 105, 112, 112, 113, 123, 127, 131, 136], "L": [31, 32, 38, 39, 39, 44, 47, 51, 52, 54, 59, 72, 79, 81, 93, 96, 98, 101, 102, 103, 106, 107, 107, 114, 115, 118, 124], "M": [32, 34, 35, 36, 42, 45, 48, 51, 51, 54, 59, 72, 78, 81, 93, 95, 98, 100, 102, 105, 105, 106, 107, 113, 117, 118, 123]}, "dispersion_cm-1": {"(ζ, 0, 0)": {"ζ = 0": [0, 0, 0, 21, 21, 27, 27, 30, 39, 40, 40, 60, 76, 76, 96, 96, 101, 101, 106, 106, 109, 112, 112, 124, 124, 128, 137], "ζ = 1/4": [26, 26, 29, 30, 33, 35, 38, 44, 45, 49, 58, 61, 78, 78, 94, 95, 100, 104, 107, 107, 108, 110, 113, 115, 118, 120, 126], "ζ = 1/2": [32, 34, 35, 36, 42, 45, 48, 51, 51, 54, 59, 72, 78, 81, 93, 95, 98, 100, 102, 105, 105, 106, 107, 113, 117, 118, 123]}, "(ζ, ζ, 0)": {"ζ = 0": [0, 0, 0, 21, 21, 27, 27, 30, 39, 40, 40, 60, 76, 76, 96, 96, 101, 101, 106, 106, 109, 112, 112, 124, 124, 128, 137], "ζ = 1/3*": [41, 41, 41, 43, 44, 44, 52, 53, 53, 62, 62, 69, 79, 83, 83, 102, 102, 103, 104, 105, 105, 106, 107, 107, 108, 111, 111], "ζ = 1/2": [32, 34, 35, 36, 42, 45, 48, 51, 51, 54, 59, 72, 78, 81, 93, 95, 98, 100, 102, 105, 105, 106, 107, 113, 117, 118, 123]}, "(0, 0, ζ)": {"ζ = 0": [0, 0, 0, 21, 21, 27, 27, 30, 39, 40, 40, 60, 76, 76, 96, 96, 101, 101, 106, 106, 109, 112, 112, 124, 124, 128, 137], "ζ = 1/4*": [7, 7, 9, 19, 19, 26, 28, 28, 39, 39, 41, 60, 77, 77, 97, 97, 101, 101, 106, 106, 111, 112, 112, 123, 126, 129, 137], "ζ = 1/2": [12, 12, 16, 16, 17, 19, 29, 29, 39, 39, 43, 59, 78, 78, 98, 98, 100, 100, 105, 105, 112, 112, 113, 123, 127, 131, 136]}}, "density_of_states": {"bin_width_cm-1": 10, "percent_of_modes": [0, 1, 4, 13, 12, 9, 4, 4, 6, 7, 23, 13, 4, 0]}, "mean_frequency_cm-1": 77, "mean_frequency_by_element_cm-1": {"Bi": 72, "Te": 87}, "debye_temperature_of_the_mean_frequency_K": 148, "widest_gap_cm-1": 0, "zero_point_energy_meV_per_atom": 14.3, "vibrational_free_energy_meV_per_atom": {"50 K": 12, "100 K": 1, "200 K": -36, "298 K": -85, "600 K": -279, "1000 K": -598}, "vibrational_entropy_J_per_K_mol_atoms": {"50 K": 12.9, "100 K": 26.6, "200 K": 42.9, "298 K": 52.6, "600 K": 69.9, "1000 K": 82.7}, "isochoric_heat_capacity_J_per_K_mol_atoms": {"50 K": 16.6, "100 K": 22.2, "200 K": 24.2, "298 K": 24.6, "600 K": 24.9, "1000 K": 24.9}, "isochoric_specific_heat_at_298_K_J_per_g_K": 0.135, "mean_on_site_force_constant_N_per_m": {"Bi": 78, "Te": 62}, "rms_displacement_along_one_axis_at_298_K_Å": {"Bi": 0.126, "Te": 0.118}, "rms_displacement_along_one_axis_at_0_K_Å": {"Bi": 0.039, "Te": 0.042}, "rms_displacement_by_axis_at_298_K_Å": {"Bi": {"c": 0.134, "perpendicular to c": 0.122}, "Te": {"c": 0.117, "perpendicular to c": 0.118}}}, "measured": ["Measured: standard entropy 173 J/(mol K) (powder, 298 K, EMF of concentration cells).", "Measured: standard entropy 173 J/(mol K), or 57.7 J/(K·mol of atoms) (powder, 298 K, EMF of concentration cells)."], "structure": {"cell": {"a": 4.466, "c": 18.233}, "sites": [["Bi", "2c", 0, 0, 0.3412], ["Bi", "2d", "1/3", "2/3", 0.1091], ["Bi", "2d", "1/3", "2/3", 0.4308], ["Te", "1a", 0, 0, 0], ["Te", "2d", "1/3", "2/3", 0.7984]], "relaxed_in": "r²SCAN+rVV10", "starting_structure": "a calculated one from the Alexandria database"}, "ground_state": {"method": "r²SCAN+rVV10", "program": "dft", "energy_above_hull_meV_per_atom": 5, "magnetic_order": "none"}, "notes_on_the_results": {"notes": ["The zone's boundary is listed only where a wave doubles the cell. The softest mode there has 65% of its kinetic energy on Bi and 35% on Te, and moves the atoms mostly perpendicular to c. Bi moves furthest.", "The spectrum has no gap wider than 6 cm⁻¹.", "It's calculated as a metal, without LO–TO splitting, so if the real crystal has a gap, the top of each band of modes may be too low.", "The remaining notes are on the crystal's structure and ground state.", "The ground state's bands, in r²SCAN+rVV10, touch or overlap only slightly, and that functional can close a real gap."]}, "run_times": {"this_property": ["r²SCAN+rVV10 single point (9 atoms, 288 k-points): 32 s on 4 vCPUs (Intel Xeon).", "r²SCAN+rVV10 single point, 73 runs: from 17 s (9 atoms, 1,024 k-points) to 10 min (36 atoms, 72 k-points) on 16 vCPUs, summing to 3.8 h.", "phonopy, phonon spectrum and thermal properties from given force constants (9 atoms): 2 s on 4 vCPUs (AMD EPYC).", "phonopy, phonon density of states from given force constants (9 atoms): 2 s on 4 vCPUs (AMD EPYC).", "phonopy, phonon dispersion from given force constants (9 atoms): 2 s on 4 vCPUs (AMD EPYC).", "Together these used 61 vCPU-hours."]}}